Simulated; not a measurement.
{"formula": "Xe", "space_group": "P6_3/mmc", "property": "electric field gradients and quadrupole couplings", "method": {"name": "r²SCAN+rVV10", "program": "dft", "known_error": "In our tests on 74 crystals, 83 quadrupole couplings of various elements lay typically 10% from the measured ones, and within 25% four times in five, though small ones can be far off."}, "notes": ["The gradients are for atoms at rest. Vzz is the tensor's principal value of largest size. A coupling is the size of eQVzz/h, for the isotope's tabulated quadrupole moment Q (Stone, IAEA, INDC(NDS)-0833, 2021).", "Spin–orbit coupling is left out, which can move the gradients at and beside Xe. In our tests it moved some heavy elements' by next to nothing, and Bi's in Bi₂Se₃ by over half.", "The remaining notes are on the crystal's structure and ground state.", "In a crystal of molecules, the gap in r²SCAN+rVV10 was typically 35 to 45% narrower than by G₀W₀ in our tests.", "With spin–orbit coupling a gap in r²SCAN+rVV10 is usually too narrow, so it needn't be nearer the real one than the gap without."], "structure": {"cell": {"a": 4.326, "c": 7.063}, "sites": [["Xe", "2c", "1/3", "2/3", 0.25]], "relaxed_in": "r²SCAN+rVV10", "starting_structure": "a calculated one from the Materials Project"}, "values": {"sites": {"Xe": {"Vzz_1e21_V_per_m2": 0.006, "asymmetry": 0.0, "Vzz_axis": "along c", "isotope": "131Xe", "quadrupole_coupling_size_MHz": 0.017, "highest_NQR_line_MHz": 0.009}}}, "ground_state": {"method": "r²SCAN+rVV10", "program": "dft", "energy_above_hull_meV_per_atom": 0, "magnetic_order": "none"}, "notes_on_the_results": {"notes": ["By Löwdin's projections, Xe's p orbital along the axis of Vzz holds 2.00 electrons, and the two across it 2.00 each on average. These counts move charge from anions to cations, so they compare only between sites with like neighbours, and to about 0.03 electron. In our tests an imbalance of under 0.2 electron followed the gradient poorly."]}, "run_times": {"this_property": ["r²SCAN+rVV10 single point with electric field gradients (2 atoms, 486 k-points): 4 s on 4 vCPUs (AMD EPYC).", "r²SCAN+rVV10 single point (2 atoms, 486 k-points): 5 s on 4 vCPUs (AMD EPYC).", "Together these used 36 vCPU-seconds."]}}